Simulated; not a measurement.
{"formula": "Ta5W4Mn", "space_group": "P4/mmm", "property": "magnetic ground state among collinear orders", "method": {"name": "r²SCAN", "program": "dft", "known_error": "On metals of V to Ni other than oxides and halides in our tests, it told rightly whether a magnet has a net moment or is an antiferromagnet in 82 of 96, made strong magnets' net moments 14% too large on average, and gave moments to 13 of 22 that have no magnetic order. Its competing phases and elements may have used any of our builds. Put on one zero, their energies agreed within 0.13 meV per atom in nine of ten, but about one magnetic run in fifty ended in another state."}, "notes": ["The values leave out spin–orbit coupling."], "structure": {"cell": {"a": 3.192, "c": 16.004}, "sites": [["Ta", "1a", 0, 0, 0], ["Ta", "2g", 0, 0, 0.2039], ["Ta", "2g", 0, 0, 0.4066], ["W", "2h", 0.5, 0.5, 0.1016], ["W", "2h", 0.5, 0.5, 0.3048], ["Mn", "1d", 0.5, 0.5, 0.5]], "relaxed_in": "r²SCAN", "starting_structure": "a calculated one from the Alexandria database"}, "values": {"magnetic_order": "none", "kind_of_order_is_decided_in_this_method": true, "net_moment_μB_per_formula_unit": 0.0}, "ground_state": {"method": "r²SCAN", "program": "dft", "energy_above_hull_meV_per_atom": 30}, "notes_on_the_results": {"notes": ["No lower state came from starting with parallel or opposed spins."]}}